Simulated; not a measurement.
{"formula": "CsNaSe3", "space_group": "Cmc2_1", "property": "relaxed structure and formation energy", "method": {"name": "r²SCAN+rVV10", "program": "dft"}, "notes": ["A learned potential took the relaxation's first steps, and DFT finished it. No distortion of lower symmetry was looked for, except any that an order of spins or orbitals brings, so the crystal may be unstable against one.", "The hull is built from a list of measured and predicted phases of these elements, in the same method. Most of those were relaxed by a learned potential and then loosely by DFT, which in a few left the potential's cell as it was.", "A label such as Se1 counts that element's sites, in the structure's order.", "The formation energy is relative to bcc Cs, bcc Na and trigonal Se.", "Our list of phases has no other structure of this formula, so none was compared.", "The gap in r²SCAN+rVV10 is typically 20 to 30% too narrow, by our tests."], "values": {"formation_energy_eV_per_atom": -0.886, "energy_above_hull_meV_per_atom": 25, "cohesive_energy_eV_per_atom": 2.89, "band_gap_eV": 1.19, "gap_is_direct": false, "least_direct_gap_eV": 1.36, "density_g_per_cm3": 4.2, "volume_Å3_per_atom": 31.08, "magnetic_order": "none", "dimensions_of_bonding": 3, "is_polar": true, "nearest_neighbours_Å": {"Se–Se": 2.38, "Na–Se": 2.99, "Cs–Se": 3.5}, "neighbours": {"Cs": "9 Se at 3.50 to 3.91 Å and 1 Na at 3.64 Å [2 more Se at 4.20 Å]", "Na": "5 Se (2 at 2.99, 2 at 3.03 and 1 at 3.09 Å) [NaSe₅ square pyramid; 1 more Se at 3.63 Å]", "Se1": "2 Se at 2.38 Å (100° apart), 1 Na at 3.09 Å and 1 Cs at 3.50 Å", "Se2": "1 Se at 2.38 Å, 2 Na at 2.99 and 3.03 Å and 4 Cs at 3.64 to 3.91 Å"}, "lowest_mixture_of_other_formulas": [{"formula": "Cs2Se3", "space_group": "Cmc2_1", "share_of_atoms": 0.5, "formation_energy_eV_per_atom": -1.013, "structure_is_from": "the Materials Project"}, {"formula": "Na2Se3", "space_group": "Pnma", "share_of_atoms": 0.5, "formation_energy_eV_per_atom": -0.809, "structure_is_by_analogy": true}], "energy_above_that_mixture_meV_per_atom": 25}, "structure": {"cell": {"a": 7.638, "b": 10.135, "c": 8.031}, "sites": [["Cs", "4a", 0, 0.0018, 0], ["Na", "4a", 0, 0.36, 0.0343], ["Se", "4a", 0, 0.3375, 0.5829], ["Se", "8b", 0.2392, 0.2726, 0.7549]], "relaxed_in": "r²SCAN+rVV10", "before_relaxation": {"source": "a calculated one, made by putting other elements into a structure from the Materials Project or the Crystallography Open Database and relaxing it with the learned potential PET-OMat", "space_group": "Cmc2_1", "cell": {"a": 7.803, "b": 10.331, "c": 8.174}, "sites": [["Cs", "4a", 0, 0.0048, 0], ["Na", "4a", 0, 0.3601, 0.0423], ["Se", "4a", 0, 0.3333, 0.5868], ["Se", "8b", 0.2374, 0.275, 0.7597]]}}, "notes_on_the_results": {"notes": ["Through its 5 Se, Na shares corners with 4 Na (Na–Se–Na 167°). That count leaves out Cs.", "No moments survive from a start with parallel spins.", "The band gap is indirect, from the zone-boundary point k = (0.5, 0.5, 0) to a point near k = (0, 0.78, 0). The least direct gap lies at the zone-boundary point k = (0, 1, 0). Here k is in the reciprocal axes of the conventional cell."], "on_the_method": {"known_error": "On compounds with a large volume per atom in our tests, it missed measured formation enthalpies by 0.06 eV per atom and volumes by 1.7% on average. Its competing phases and elements may have used any of our builds. Put on one zero, their energies agreed within 0.13 meV per atom in nine of ten, but about one magnetic run in fifty ended in another state."}}, "run_times": {"relaxation_and_ground_state": ["The learned potential PET-MAD, first guess at the structure, which DFT may not use (10 atoms): 11 s on 4 vCPUs (AMD EPYC).", "r²SCAN+rVV10 single point, 2 runs (10 atoms): 19 s (32 k-points, spin-polarised) and 20 s (128 k-points) on 4 vCPUs (Intel Xeon).", "r²SCAN+rVV10 relaxation (10 atoms, 32 k-points, 8 steps): 20 s on 4 vCPUs (Intel Xeon).", "r²SCAN+rVV10 single point with band energies (10 atoms, 32 k-points, bands at 53 k-points): 9 s on 16 vCPUs (Intel Xeon).", "r²SCAN+rVV10 single point with band energies (10 atoms, 32 k-points, bands at 26 k-points): 15 s on 4 vCPUs (Intel Xeon).", "Together these used 8.1 vCPU-minutes."]}}